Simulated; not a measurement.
{"formula": "C3H10N10O", "space_group": "P-1", "property": "Bader charges", "method": {"name": "r²SCAN+rVV10, with Bader's analysis of the density", "program": "our DFT code", "known_error": "In our tests on over 100 crystals, our DFT code's and VASP's mean charges of an element differed by 0.01 e in the median, and by about 0.3 e at most, in perchlorates, where our DFT code's match a calculation with all the electrons."}, "notes": ["Sites are numbered by element in the order of the structure's list, and are given only where an element's atoms differ by 0.05 e or more.", "A Bader charge is not an oxidation state: in a salt it's usually smaller, and in an alloy it also counts how the atoms share the space.", "Our own script averages the atoms' charges, and gives any maximum of the density on a bond between two like atoms of a non-metal or metalloid to those atoms.", "The remaining notes are on the crystal's structure and ground state.", "In a crystal of molecules, the gap in r²SCAN+rVV10 was typically 35 to 45% narrower than by G₀W₀ in our tests."], "structure": {"cell": {"a": 3.582, "b": 7.811, "c": 14.73, "alpha": 84.5, "beta": 85.32, "gamma": 83.42}, "sites": [["C", "2i", 0.0748, 0.318, 0.3223], ["C", "2i", 0.3364, 0.744, 0.4568], ["C", "2i", 0.3844, 0.1473, 0.8445], ["H", "2i", 0.1988, 0.6687, 0.0211], ["H", "2i", 0.201, 0.2828, 0.0244], ["H", "2i", 0.1159, 0.732, 0.4119], ["H", "2i", 0.1819, 0.9615, 0.9345], ["H", "2i", 0.2582, 0.919, 0.2628], ["H", "2i", 0.331, 0.6977, 0.2478], ["H", "2i", 0.3333, 0.3981, 0.8753], ["H", "2i", 0.4546, 0.3685, 0.5465], ["H", "2i", 0.4636, 0.8634, 0.438], ["H", "2i", 0.4727, 0.8858, 0.8414], ["O", "2i", 0.4557, 0.4186, 0.11], ["N", "2i", 0.0127, 0.1488, 0.3245], ["N", "2i", 0.0403, 0.2474, 0.9765], ["N", "2i", 0.0406, 0.6162, 0.5985], ["N", "2i", 0.1455, 0.891, 0.5938], ["N", "2i", 0.1733, 0.7506, 0.5497], ["N", "2i", 0.2244, 0.4214, 0.2501], ["N", "2i", 0.2268, 0.2804, 0.8897], ["N", "2i", 0.3231, 0.3337, 0.1812], ["N", "2i", 0.3336, 0.9865, 0.8745], ["N", "2i", 0.4189, 0.8178, 0.2355]], "relaxed_in": "r²SCAN+rVV10", "starting_structure": "a measured one from the Crystallography Open Database"}, "values": {"mean_charges_e": {"C": 1.19, "H": 0.36, "O": -0.67, "N": -0.65}, "charges_of_unlike_sites_e": {"C1": 1.46, "C2": 0.31, "C3": 1.81, "H1": 0.42, "H2": 0.43, "H3": 0.07, "H4": 0.49, "H5": 0.49, "H6": 0.48, "H7": 0.51, "H8": 0.1, "H9": 0.11, "H10": 0.51, "N1": -0.63, "N2": -0.74, "N3": -0.67, "N4": -0.08, "N5": -0.36, "N6": -0.62, "N7": -0.95, "N8": 0.17, "N9": -1.35, "N10": -1.3}, "mean_basin_volumes_Å3": {"C": 6.2, "H": 3.7, "O": 14.3, "N": 13.3}}, "ground_state": {"method": "r²SCAN+rVV10", "program": "our DFT code", "energy_above_hull_meV_per_atom": 278, "magnetic_order": "none"}, "notes_on_the_results": {"notes": ["The remaining notes are on the crystal's structure and ground state.", "Its volume ends 8% smaller than in the measured structure from which it began. The calculation leaves out thermal and zero-point expansion."]}, "run_times": {"this_property": ["Our DFT code, r²SCAN+rVV10 single point with Bader charges (48 atoms, 108 k-points): 23 s on 16 vCPUs (AMD EPYC)."]}}